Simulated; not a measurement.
{"formula": "Fe2AlO4", "space_group": "I-4m2", "property": "magnetic ordering temperature, exchange couplings and magnons", "method": {"name": "r²SCAN+U (U = 2.5 eV on Fe) fit to collinear orders' energies, with a classical Monte Carlo", "program": "The DFT code and UppASD 6.0.2", "known_error": "On oxides and fluorides with a U it was mostly too low, and came within a quarter of the measured ordering temperature for 7 of 9 in our first test but only 1 of 11 in a second, where it gave 0.1 to 2 times the measured one, and it was far too high for a ferromagnetic iodide."}, "notes": ["Those differ slightly, which adds to the error of any difference between the runs, and can by itself fail a check.", "These values belong to the calculated collinear order, which may well not be the real one, and another order would have others.", "The couplings are from the energies of collinear orders, with the relaxed crystal held. 30 runs were made, in cells of up to 56 atoms. The k-meshes have 32 to 64 points.", "The Curie–Weiss temperature is much rougher than an ordering temperature, and can have the wrong sign where couplings compete.", "With the same couplings, quantum spins S would have mean-field and Curie–Weiss temperatures (S + 1)/S times as large as these classical ones.", "With a U the couplings and magnons may still be too strong. Classical spins order too low, which can hide that in the temperature.", "The remaining notes are on the crystal's structure and ground state.", "In our tests on oxides, the gap in r²SCAN with a U missed measured ones by 0.5 eV on average, and was about as often too wide as too narrow.", "r²SCAN+U can choose the wrong magnetic order, or give one to a crystal that really has none.", "With a U, an order of the d orbitals can distort a crystal far more than it really does."], "caution": "Some of these results are doubtful; see the notes after them.", "values": {"neel_temperature_K": null}, "structure": {"cell": {"a": 5.88, "c": 8.252}, "sites": [["Fe", "8i", 0.2445, 0, 0.3742], ["Al", "2a", 0, 0, 0], ["Al", "2c", 0, 0.5, 0.25], ["O", "8i", 0.2482, 0, 0.1271], ["O", "8i", 0.2542, 0, 0.6231]], "relaxed_in": "r²SCAN+U (U = 2.5 eV on Fe)", "starting_structure": "a calculated one from the Materials Project"}, "ground_state": {"method": "r²SCAN+U", "program": "dft", "energy_above_hull_meV_per_atom": 63, "magnetic_order": "antiferromagnetic", "kind_of_order_is_decided_in_this_method": false}, "notes_on_the_results": {"notes": ["The fit is too poor for any of the figures below to be given as a value. Such a misfit comes from couplings of more than two spins, from orbitals that are filled differently in different orders, or from longer couplings than could be fitted.", "They are fitted to E = −Σ J e·e over pairs of unit vectors, so a positive J favours parallel spins. There are 7 couplings, out to 5.1 Å, which take in those of longer bonds. Of the couplings, 3 are too small to tell from none, and taken as none. The fit misses the energies by 4.9 meV per spin, where those energies span 51 meV per spin. The spins are Fe 4.5 μB, by the orders' net moments.", "The chief couplings in meV, each with the first atom's number of such neighbours: Fe–Fe +27.8 (1 at 2.88 Å), +7.0 (2 at 2.95 Å), +10.2 (1 at 3.01 Å), −1.7 (4 at 5.06 Å).", "All of one atom's couplings add up to: Fe +45.2 meV.", "In the model this order is stable against every small turn, so no spiral, canting or other order lies lower.", "In a classical Monte Carlo (UppASD) it orders at 46 K, against 175 K in mean field. In one direction its order has next to no stiffness, since its layers or chains are hardly coupled or since couplings cancel, and a lone layer or chain of such spins never quite orders. So the Monte Carlo's figure is only an estimate: the temperature at which the order spreads across the finite sample that was simulated, or across one of its layers. Whether and where the real crystal orders would depend on its anisotropy and on quantum fluctuations, which are left out. The Curie–Weiss temperature is +175 K.", "Magnons, by UppASD's linear spin-wave theory without anisotropy: their band is 37 meV wide, and a softer mode lies below the long waves, so no speed is given for them.", "The remaining notes are on the crystal's structure and ground state.", "The crystal's structure is within 0.1 Å of space group Fd-3m.", "The crystal's relaxation began in space group Fd-3m with 14 atoms in the primitive cell, and didn't keep that symmetry.", "Another structure of this formula, one from the Materials Project in space group Imma, which starts out like the crystal and relaxes to a lower minimum, lies 6 meV per atom below the crystal.", "Against the structure on which the magnetic orders were first compared, the lowest one's relaxation shifts atoms by up to 0.04 Å."]}, "run_times": {"this_property": ["r²SCAN+U single point, 3 runs (28 atoms, 64 k-points, spin-polarised): 32 to 46 s each on 4 vCPUs (AMD EPYC), summing to 1.9 min.", "r²SCAN+U single point, 26 runs (spin-polarised): from 14 s (28 atoms, 64 k-points) to 8.8 min (56 atoms, 32 k-points) on 16 vCPUs, summing to 36 min.", "r²SCAN+U single point (56 atoms, 32 k-points, spin-polarised): 8.4 min on 16 vCPUs (AMD EPYC).", "UppASD, classical Heisenberg Monte Carlo temperature scan with the model's ground state and spin waves (8 spins and 32 couplings per cell, supercells of some thousands of spins): 49 s on 16 vCPUs (AMD EPYC).", "Together these used 12 vCPU-hours."]}}